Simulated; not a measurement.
{"formula": "KSrVO4", "space_group": "Pnma", "property": "electronic permittivity and Born charges", "method": {"name": "HSE06 perturbation theory, with the ions held, on the structure from r²SCAN", "program": "dft", "known_error": "In our tests of HSE06 on 19 crystals without moments, the electronic permittivity was typically 2% from the measured one, and at worst 35% too low."}, "notes": ["The indices and the reflectance, at normal incidence, hold well below the gap and above the vibrations, and the polarisability is by Clausius and Mossotti's relation. A single permittivity is a mean over directions, and the single index and the reflectance follow from the mean electronic permittivity. The principal indices are listed lowest first, and the birefringence is their spread.", "Tensors have x along a and y in the plane of a and b, and a Born tensor is that of the atom at its site's listed position, with a row for each direction of the field. An element's sites are numbered in the structure's order.", "The remaining notes are on the crystal's structure and ground state.", "In a chromate or an alkali metal's vanadate, the gap in r²SCAN can be too wide, as four were by 15 to 23% in our tests."], "caution": "Some of these results are doubtful; see the notes after them.", "structure": {"cell": {"a": 7.437, "b": 5.815, "c": 9.974}, "sites": [["K", "4c", 0.1531, 0.25, 0.0782], ["Sr", "4c", -0.0007, 0.25, 0.699], ["V", "4c", 0.2234, 0.25, 0.4168], ["O", "4c", 0.3173, 0.25, 0.5742], ["O", "4c", 0.4977, 0.25, 0.0636], ["O", "8d", 0.213, 0.5076, 0.831]], "relaxed_in": "r²SCAN", "starting_structure": "a measured one from the Crystallography Open Database"}, "values": {"electronic_permittivity": 3.07, "refractive_index": 1.75, "principal_refractive_indices": [1.742, 1.758, 1.758], "birefringence": 0.016, "reflectance_below_the_gap": 0.075, "electronic_polarisability_Å3_per_formula_unit": 10.5, "electronic_permittivity_tensor": [[3.03, 0, 0], [0, 3.09, 0], [0, 0, 3.09]], "born_charges_e": [{"site": "K", "mean": 1.2, "tensor": [[1.36, 0, -0.03], [0, 1.15, 0], [0.04, 0, 1.09]]}, {"site": "Sr", "mean": 2.73, "tensor": [[2.52, 0, -0.09], [0, 2.73, 0], [0.17, 0, 2.93]]}, {"site": "V", "mean": 3.37, "tensor": [[3.23, 0, -0.14], [0, 3.51, 0], [-0.11, 0, 3.36]]}, {"site": "O1", "mean": -1.84, "tensor": [[-1.52, 0, -0.84], [0, -1.04, 0], [-0.69, 0, -2.95]]}, {"site": "O2", "mean": -1.67, "tensor": [[-2.89, 0, -0.36], [0, -0.96, 0], [-0.26, 0, -1.15]]}, {"site": "O3", "mean": -1.9, "tensor": [[-1.35, -0.43, -0.44], [-0.48, -2.7, -1.01], [-0.3, -1.01, -1.64]]}]}, "ground_state": {"method": "r²SCAN", "program": "dft", "energy_above_hull_meV_per_atom": 0, "magnetic_order": "none"}, "notes_on_the_results": {"notes": ["The structure's stability wasn't tested in HSE06. In r²SCAN a vibration at Γ is imaginary, at 66i cm⁻¹."]}, "run_times": {"this_property": ["HSE06 single point (28 atoms, 8 k-points): 17 s on 16 vCPUs (Intel Xeon).", "HSE06 DFPT permittivity and Born charges with their ground state (28 atoms, 8 k-points, further k-points of its own for the field's response): 2.7 min on 16 vCPUs (Intel Xeon).", "Together these used 47 vCPU-minutes."]}}